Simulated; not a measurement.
{"formula": "Zn3Al2Se6", "space_group": "R3", "property": "spontaneous polarisation and its reversal", "method": {"name": "r²SCAN, by the Berry phase along a path from a relaxed non-polar structure, at 0 K", "program": "The DFT code, with our own scripts for that structure, the path, the branch and the barrier", "known_error": "In our tests on 22 ferroelectric phases, the polarisation at 0 K was typically 28% from the one measured at finite temperature and usually too high, by half or more in all five with barriers under 5 meV per atom. At worst it was 6.6 times the measured one in SrBi₂Ta₂O₉ and 3.5 times in Sn₂P₂S₆, or 1.9 and 2.3 times other published values, which we took up only after seeing those misses. No measurement tests the barrier or the field."}, "notes": ["The polarisation is the change from the reference, a non-polar structure halfway to the reversed crystal, on the one branch that the Berry phase follows over 7 points of a path from there to the crystal, which are interpolated and not relaxed. It is the charge that this route carries, and one that moves other atoms, or turns whole molecules, can give another size or the opposite sign.", "The reference was relaxed with its symmetry held, and is given with its own axes, origin and order of sites.", "The shifts of the crystal's sites run from the reference to the crystal, and are measured from the mean of the Se atoms.", "The reference is the top of the path. Another route could be easier.", "The ideal field comes from the path's steepest slope of the energy against the polarisation, with the whole crystal turning over at once. Real crystals switch at far lower fields, by moving the walls between domains, if they don't break down first.", "Of five far references that were found, DFT was given only the two that a learned potential, PET-OMat, chose after relaxing each itself. No value here is the potential's.", "References were sought only in the crystal's primitive cell. An antipolar order that needs a larger cell wasn't tried, and could lie far lower, even below the crystal.", "The remaining notes are on the crystal's structure and ground state.", "The gap in r²SCAN is typically 20 to 30% too narrow, by our tests."], "caution": "Some of these results are doubtful; see the notes after them.", "values": {"spontaneous_polarisation_μC_per_cm2": 57.4, "switching_barrier_upper_bound_meV_per_atom": 133, "polar_well_depth_upper_bound_meV_per_atom": 133, "ideal_switching_field_upper_bound_MV_per_cm": 41.4, "its_components_along_the_axes_μC_per_cm2": {"c": 57.4}, "quanta_between_branches_μC_per_cm2": {"c": 118}, "shifts_along_the_polarisation_Å": {"Zn": 0.82, "Al1": 1.07, "Al2": 0.54, "Se1": -0.02, "Se2": 0.31, "Se3": -0.46, "Se4": 0.06}, "reference_band_gap_eV": 1.19, "reference_energy_above_the_crystal_meV_per_atom": 133, "reference_structure": {"space_group": "R32", "cell": {"a": 7.131, "c": 18.188}, "sites": [["Zn", "9d", 0.3306, 0, 0], ["Al", "6c", 0, 0, 0.1818], ["Se", "3a", 0, 0, 0], ["Se", "6c", 0, 0, 0.3198], ["Se", "9e", 0.3292, 0, 0.5]]}}, "structure": {"cell": {"a": 6.871, "c": 19.322}, "sites": [["Zn", "9b", 0.0058, 0.3153, 0], ["Al", "3a", 0, 0, 0.1646], ["Al", "3a", 0, 0, 0.501], ["Se", "3a", 0, 0, 0.29], ["Se", "3a", 0, 0, 0.6267], ["Se", "3a", 0, 0, 0.9476], ["Se", "9b", 0.0031, 0.3348, 0.1273]], "relaxed_in": "r²SCAN", "starting_structure": "a calculated one, made by putting other elements into a structure from the Materials Project or the Crystallography Open Database and relaxing it with the learned potential PET-OMat"}, "ground_state": {"method": "r²SCAN", "program": "dft", "energy_above_hull_meV_per_atom": 21, "magnetic_order": "none"}, "notes_on_the_results": {"notes": ["The path has a gap at every point that was calculated.", "The search went on to far references, which take a large shear, or a shift of over 1.2 Å for some atom or 0.56 Å as a root mean square. Their paths' values are printed only for comparison, since a real crystal may well not switch by so long a route.", "A far one, in space group P-1, lies 415 meV per atom above the crystal. Its unrelaxed path's barrier is 442 meV per atom, and it carries 57.4 μC/cm².", "A far one, in space group P-1, lies 171 meV per atom above the crystal. Its unrelaxed path's barrier is 678 meV per atom, and it carries 60.2 μC/cm²."]}, "run_times": {"this_property": ["r²SCAN relaxation, 2 runs (11 atoms, 50 k-points): 16 s (2 steps) and 27 s (7 steps) on 4 vCPUs (AMD EPYC).", "r²SCAN relaxation, 5 runs (11 atoms): from 13 s (48 k-points, 6 steps) to 44 s (48 k-points, 21 steps) on 16 vCPUs (AMD EPYC), summing to 1.9 min.", "r²SCAN single point (11 atoms, 162 k-points): 21 s on 4 vCPUs (AMD EPYC).", "r²SCAN single point, 2 runs (11 atoms): 12 s (150 k-points) and 15 s (210 k-points) on 16 vCPUs (AMD EPYC).", "r²SCAN single point with band energies, 3 runs (11 atoms): from 14 s (50 k-points, bands at 3 k-points) to 23 s (50 k-points, bands at 32 k-points) on 4 vCPUs (AMD EPYC), summing to 53 s.", "r²SCAN single point with band energies, 3 runs (11 atoms): from 10 s (48 k-points, bands at 112 k-points) to 17 s (100 k-points, bands at 301 k-points) on 16 vCPUs (AMD EPYC), summing to 39 s.", "r²SCAN single point with Berry-phase polarisation, 8 runs (11 atoms): from 19 s (5×5×5 k-mesh) to 34 s (6×6×6 k-mesh) on 4 vCPUs (AMD EPYC), summing to 3.6 min.", "r²SCAN single point with Berry-phase polarisation, 19 runs (11 atoms): from 6 s (5×5×5 k-mesh) to 25 s (6×6×6 k-mesh) on 16 vCPUs, summing to 5.5 min.", "The learned potential PET-OMat, screening of polarisation-switching paths (11 atoms, 5 paths): 39 s on 4 vCPUs (AMD EPYC).", "Together these used 2.7 vCPU-hours."]}}